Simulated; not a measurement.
{"material": "amorphous Zn₇₂Ge₂₈ oxide", "nominal_atomic_percent": {"Ge": 12.28, "O": 56.14, "Zn": 31.58}, "how_its_cells_were_made": "The learned potential PET-MAD-S 1.6 cooled 6 melts of about 98 atoms (starting temperature 3000 to 3500 K) at 66 to 78 K/ps, with its pressure corrected to DFT's, to 45% of their starting temperature, and then to 300 K in a few ps. VASP, in r²SCAN+rVV10 without spin, then relaxed each glass's atoms and volume at 0 K. Springs kept the hot anions from pairing. So fast a quench leaves more disorder than a real glass has, and the composition may really crystallise or unmix.", "cell": "Number 4 of 6. One cell's values scatter about the glass's.", "atoms_in_the_cell": {"Ge": 12, "O": 55, "Zn": 31}, "structure": {"method": "A learned potential's quench, last relaxed in r²SCAN+rVV10 by our DFT code.", "cubic_cell_side_angstrom": 10.61, "positions_angstrom": {"Ge": [[4.26, 7.6, 1.87], [9.76, 7.99, 3.48], [6.92, 1.57, 9.41], [1.03, 9.94, 9.62], [8.27, 0.61, 3.85], [3.36, 8.68, 5.98], [10.54, 4.81, 2.98], [1.5, 3.67, 0.22], [2.38, 4.69, 5.17], [6.87, 4.39, 8.59], [7.52, 4.47, 3.15], [8.0, 8.64, 5.91]], "O": [[3.09, 2.05, 8.31], [7.26, 5.67, 1.87], [1.35, 1.2, 5.39], [9.39, 1.03, 2.58], [10.59, 9.85, 0.37], [0.02, 6.55, 2.92], [3.32, 3.26, 5.56], [0.11, 2.95, 7.24], [5.76, 0.32, 8.94], [3.66, 9.8, 4.65], [8.63, 1.9, 5.02], [2.88, 8.53, 1.68], [4.26, 2.66, 3.08], [4.3, 7.21, 5.98], [2.07, 5.46, 6.72], [3.81, 9.6, 7.41], [8.96, 4.7, 4.19], [7.29, 7.16, 6.87], [7.89, 9.1, 9.61], [5.89, 2.98, 9.2], [1.55, 4.98, 9.5], [5.66, 1.92, 6.24], [5.09, 4.84, 7.75], [6.61, 0.36, 3.33], [4.85, 0.54, 0.84], [9.43, 4.14, 1.76], [8.2, 1.46, 8.16], [1.63, 8.53, 5.87], [5.33, 7.77, 3.33], [6.45, 9.52, 5.91], [7.59, 1.12, 0.31], [9.23, 8.91, 7.17], [9.48, 6.83, 10.32], [0.29, 0.31, 8.4], [8.31, 3.81, 9.65], [8.57, 8.47, 2.25], [9.92, 6.27, 7.45], [1.28, 8.27, 8.94], [4.16, 7.04, 8.98], [6.91, 5.98, 9.4], [7.19, 2.9, 2.49], [1.4, 4.47, 1.82], [7.68, 4.21, 7.03], [2.01, 0.72, 2.68], [2.68, 10.31, 10.08], [0.84, 4.06, 4.43], [3.15, 3.16, 0.39], [3.23, 5.49, 3.88], [0.23, 2.53, 10.49], [6.23, 4.75, 4.38], [4.26, 5.92, 1.33], [5.65, 8.13, 0.77], [8.81, 9.76, 4.66], [0.43, 9.12, 3.31], [8.75, 7.35, 4.83]], "Zn": [[3.79, 1.52, 10.0], [5.51, 6.83, 7.46], [5.22, 3.08, 4.7], [3.43, 8.76, 9.12], [1.59, 1.5, 7.33], [8.81, 2.35, 1.26], [3.24, 5.42, 8.34], [3.49, 4.26, 2.16], [0.33, 0.06, 2.08], [3.22, 10.42, 1.56], [5.52, 9.66, 4.18], [5.35, 6.33, 10.4], [10.45, 2.45, 5.33], [5.36, 0.13, 7.04], [8.54, 5.66, 6.0], [5.71, 1.7, 2.1], [4.39, 3.01, 7.36], [4.96, 6.19, 4.49], [0.43, 4.77, 7.58], [9.09, 8.63, 0.43], [7.53, 2.37, 6.46], [2.72, 1.86, 4.05], [0.33, 7.88, 7.06], [6.97, 7.51, 2.22], [8.38, 7.31, 8.61], [8.54, 5.27, 0.36], [9.74, 2.66, 8.89], [8.96, 10.29, 8.46], [1.5, 10.08, 4.52], [6.24, 9.84, 10.58], [0.65, 6.65, 9.83]]}}, "density": {"method": "The volume that VASP's r²SCAN+rVV10 gave after the learned potential's quench.", "known_error": "It was 4% from the measured density (root mean square) in 45 oxide glasses and dense films.", "g_per_cm3": 5.25}, "thermal_conductivity": {"method": "Calculated by the harmonic theory of Allen and Feldman, in r²SCAN+rVV10 without spin, by our plane-wave PAW DFT code. That relaxed the cell's atoms again at its volume, to 0.003 eV/Å, and found its force constants by perturbation theory, at 500 eV and Γ. They were interpolated to 4×4×4 wavevectors, with the long-ranged forces of the Born charges. A mode's diffusivity sums its couplings to the others by the heat flux, and we gave that sum's delta function a Gaussian's standard deviation of 0.98 meV, which is four spacings of the lower half of the modes. The modes have Bose–Einstein statistics, and the structure is frozen at every temperature. Anharmonicity, the long free paths of sound waves, any electrons' heat and a film's interfaces are left out.", "known_error": "It usually reads low, and it failed its check on films. For about 55 bulk oxide glasses at room temperature, it gave a median 0.8 of the measured value, and 0.65 to 1.1 for eight in ten. About a quarter of those were measured as diffusivities, which we multiplied by our own heat capacities. For 19 oxide and nitride films the median was 0.8 too, but that range was 0.5 to 1.6, and it predicted the changes between one laboratory's films no better than assuming none. In–Zn and In–Ga–Zn oxides read 0.45 to 0.75, and no oxide of Hf or Zr could be checked. Other temperatures are nearly unchecked, and the cold values can be much lower still, as Si₃N₄'s was at 100 K.", "at_300_k_w_per_m_k": 0.73, "along_x_y_and_z_at_300_k_w_per_m_k": [0.709, 0.702, 0.778], "by_temperature_w_per_m_k": {"100 K": 0.457, "150 K": 0.574, "200 K": 0.647, "250 K": 0.696, "300 K": 0.73, "400 K": 0.771, "500 K": 0.794, "600 K": 0.807}}, "dielectric_response": {"method": "Perturbation theory in r²SCAN+rVV10 by our DFT code, on a shifted 2×2×2 mesh, with the ions' part from the harmonic modes at Γ. One soft mode can dominate that part in a cell.", "known_error": "These weren't themselves checked against measurements. In 356 oxide cells both constants were a median 2% above those of a method in VASP, whose static constant erred by about 25% against measured oxides. That one was 1.6 to 1.8 times too high for five of nine films with much La or Zr, and only 0.4 to 0.6 of the four highest measured constants, those of Nb₂O₅, SrTa₂O₆, LaLuO₃ and a bismuth borate.", "electronic_dielectric_constant": 3.75, "static_dielectric_constant": 13.3, "mean_born_charges_e": {"Ge": 3.36, "O": -1.94, "Zn": 2.13}}, "run_times": ["r²SCAN+rVV10 relaxation, perturbation theory with a field and Allen–Feldman sums in our DFT code (98 atoms): 532 s on 16 vCPUs (AMD EPYC)."]}